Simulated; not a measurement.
{"formula": "KTlGeF6", "space_group": "P312", "property": "spin–orbit splittings at the band edges", "method": {"name": "r²SCAN with spin–orbit coupling", "program": "dft", "known_error": "In our tests on 11 semiconductors with no atom heavier than tellurium, r²SCAN's split-off energies were typically 5% under the measured ones (in Carrier and Wei, arXiv:cond-mat/0403409), while its gaps are usually too narrow, and its spin splittings have had only one test against measurement (Sakano et al., arXiv:1205.3005)."}, "notes": ["The bands, and so the gap, were made self-consistent with spin–orbit coupling, with no atom moved.", "Coordinates of k are in the reciprocal axes of the conventional cell.", "The remaining notes are on the crystal's structure and ground state.", "Without spin–orbit coupling, the gap in r²SCAN of a halide of Tl or Pb is typically about 10% too narrow.", "With spin–orbit coupling a gap in r²SCAN is usually too narrow, so it needn't be nearer the real one than the gap without."], "values": {"r²SCAN_gap_without_the_coupling_eV": 5.55, "r²SCAN_gap_with_the_coupling_eV": 5.3, "valence_top_at": "near k = (0.33, 0.33, 0.21)", "conduction_bottom_at": "near k = (0.01, 0.01, 0.5)", "valence_spin_splitting_meV": 3, "conduction_spin_splitting_meV": 7, "conduction_spin_splitting_coefficient_α_eV_Å": 0.16}, "structure": {"cell": {"a": 6.143, "c": 5.142}, "sites": [["K", "1a", 0, 0, 0], ["Tl", "1d", "1/3", "2/3", 0.5], ["Ge", "1e", "2/3", "1/3", 0], ["F", "6l", 0.4254, 0.091, 0.7992]], "relaxed_in": "r²SCAN", "starting_structure": "a calculated one from the Alexandria database"}, "ground_state": {"method": "r²SCAN", "program": "dft", "energy_above_hull_meV_per_atom": 57, "magnetic_order": "none"}, "notes_on_the_results": {"notes": ["Without the coupling, neither edge is a threefold level that lies clear of the other bands, so no split-off energy is given.", "Spins at the valence edge: the band's two branches lie 3.4 meV apart. The edge is a valley away from the k-points at which time reversal makes them meet, so it has no linear coefficient.", "Spins at the conduction edge: the band's two branches lie 7.0 meV apart. The edge lies 0.021 Å⁻¹ from A, where time reversal makes them meet, and 1.8 meV lower than the band there. Near A they part by 2αk, with a linear coefficient α of 0.16 eV Å across [0 0 1] and next to nothing along it. The spins point towards the point or away from it, in a radial pattern, one way where k lies along [0 0 1] and the other way where it lies across that. Their component along any one axis makes up at most 49% of their squared length, with each direction of k weighted by its splitting squared. Rashba's pattern makes up 0% of the spins' squared length, with the same weights."]}, "run_times": {"this_property": ["r²SCAN+SOC single point with band energies (9 atoms, 80 k-points, with a search for the band edges over many further k-points): 28 s on 16 vCPUs (Intel Xeon)."]}}